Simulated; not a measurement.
{"formula": "Y2RhSi3", "space_group": "Fmmm", "property": "orbital make-up of the electronic states", "method": {"name": "r²SCAN, with Löwdin's projections of the states", "program": "our DFT code", "known_error": "In our tests on 61 crystals, our DFT code and VASP agreed within 0.05 eV on a centre and 1 point on a share nine times in ten, but another choice of orbitals often changes a share by 10 to 60% of itself, and typically moves a centre by 0.1 eV, or by 0.3 for an early metal's d and 0.7 for a metal's p."}, "notes": ["Our DFT code projects the states on free atoms' orbitals, made orthogonal by Löwdin's method, and our own script averages over energy, so counts and shares are approximate.", "A shell's centre is the mean energy of the middle 80% of its filled states, over all its element's atoms, and its marks are the means around their 10% and 90% points. Its count includes its share of the bonds, so a formally empty shell has one too.", "Energies are from the Fermi level, and states are counted down to −12 eV, or −17 for Y 4d and Si 3p. A shell may have gaps between its marks, so its centre is a mean and needn't be a level. Weight in a distant band can pull a mark far out, and the centre too.", "Densities of states are of both spins, and are converged to about 5%, except beside narrow peaks and in dips. Those at the Fermi level are averaged over about 0.1 eV, so beside a steep edge they take in its tail.", "The rest of the states lies in shells that aren't named, such as most elements' outer s, or in no orbital, as between the atoms. Most metals' empty p shells aren't projected on, so their neighbours' counts and shares take in part of that weight.", "The d shell of Y is wide enough to take in part of the neighbours' states, so its weight in the filled states and at the Fermi level can be too high."], "caution": "The crystal's structure or ground state is in some doubt; see the notes after the results.", "values": {"filled_shells": {"Y 4d": {"electrons_per_atom": 2.0, "centre_eV": -2.59, "lower_mark_eV": -7.6, "upper_mark_eV": -0.5}, "Rh 4d": {"electrons_per_atom": 8.5, "centre_eV": -2.66, "lower_mark_eV": -4.5, "upper_mark_eV": -1.1}, "Si 3p": {"electrons_per_atom": 3.0, "centre_eV": -3.36, "lower_mark_eV": -7.1, "upper_mark_eV": -0.8}}, "states_at_the_fermi_level_per_eV_per_atom": 0.22, "mean_states_per_eV_per_atom_in_ranges_from_the_fermi_level": {"−1.5 to 0 eV": 0.6, "−0.3 to 0 eV": 0.29, "0 to 0.3 eV": 0.26, "0 to 1.5 eV": 0.32}, "shares_at_the_fermi_level_percent": {"Y 4d": 47, "Si 3p": 29, "Rh 4d": 14, "the rest": 10}, "states_at_the_fermi_level_per_eV_per_atom_of_its_element": {"Y 4d": 0.31, "Rh 4d": 0.18, "Si 3p": 0.12}}, "structure": {"cell": {"a": 8.105, "b": 8.123, "c": 14.05}, "sites": [["Y", "8f", 0.25, 0.25, 0.25], ["Y", "8g", 0.2494, 0, 0], ["Rh", "8i", 0, 0, 0.3336], ["Si", "8i", 0, 0, 0.1672], ["Si", "16m", 0, 0.2486, 0.4162]], "relaxed_in": "r²SCAN", "starting_structure": "a calculated one from the Alexandria database"}, "ground_state": {"method": "r²SCAN", "program": "our DFT code", "energy_above_hull_meV_per_atom": 5, "magnetic_order": "none"}, "notes_on_the_results": {"notes": ["Within 1.5 eV of the Fermi level the density of states, per eV and atom and averaged over about 0.1 eV, is highest (0.97) at −1.45 eV. It stays above half of that from −2.43 to −0.43 eV, which reaches beyond those 1.5 eV. Within 1.5 eV of the Fermi level it is lowest (0.20) at the upper end of that range.", "The remaining notes are on the crystal's structure and ground state.", "The crystal lies 5 meV per atom above another structure of this formula, one from the Materials Project in space group P6_3/mmc."]}, "run_times": {"this_property": ["Our DFT code, r²SCAN single point with density of states (12 atoms, 7×7×7 k-mesh, 13×13×13 k-mesh for the density of states): 21 s on 16 vCPUs (AMD EPYC)."]}}